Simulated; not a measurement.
{"formula": "MgSn2O3", "space_group": "Pnma", "property": "point defect", "of": {"defect": "Mg vacancy"}, "method": {"name": "HSE06 supercell at one k-point, with the atoms held where r²SCAN left them after a search in PBEsol, and corrected for its size", "program": "VASP 6.6.1, with our DFT code for the band gap and the permittivities, and pydefect 0.10.1 for the correction"}, "notes": ["Charges from +2 to −2 were calculated, in a supercell of 96 atoms whose images lie 9.6 Å apart. There, at one mean-value k-point, away from Γ, VASP relaxed 29 defect structures with PBEsol, and then, with r²SCAN, the best at each charge that the defect held. A relaxation stops, often at its first step in the second functional, once it is predicted to gain under 4 meV more in the first or 8 meV in the second, and that gain is counted. One that runs out of steps may have up to 50 meV left. The size correction (after Kumagai and Oba) uses a static permittivity of 12 to 20 by axis.", "VASP then ran HSE06 on three of the defect's structures and on the perfect cell, with the atoms held. Those are the states that were stable in r²SCAN or might become so, and the hybrid hasn't tested any other charge. The valence-band top is the perfect cell's highest level, moved by r²SCAN's step from its k-point to the true top, and the gap of 1.6 eV is HSE06's by our DFT code. These values leave out spin–orbit coupling, which hardly changes the ground state's gap.", "At a charge of 0 or above, the vacancy's holes can bond the anions around it in many ways. So further starting structures brought those anions together, or moved one towards the empty site. The most promising new structures, if any, were also relaxed in r²SCAN, and count where it finds them clearly lower. A still lower one isn't ruled out.", "The remaining notes are on the crystal's structure and ground state.", "The gap in r²SCAN is typically 20 to 30% too narrow, by our tests."], "caution": "Some of these results are doubtful; see the notes after them.", "structure": {"cell": {"a": 6.298, "b": 3.62, "c": 16.485}, "sites": [["Mg", "4c", 0.2205, 0.25, 0.1681], ["Sn", "4c", 0.2677, 0.25, 0.5037], ["Sn", "4c", 0.3571, 0.25, 0.8326], ["O", "4c", 0.0409, 0.25, 0.2675], ["O", "4c", 0.088, 0.25, 0.0513], ["O", "4c", 0.1771, 0.25, 0.6346]], "relaxed_in": "r²SCAN", "starting_structure": "a calculated one from the Open Quantum Materials Database"}, "values": {"host_band_gap_eV": 1.62, "stable_charges": [0, -1, -2], "further_charges_may_be_stable": true, "transition_levels": [{"charges": "0/-1", "above_valence_band_eV": null, "below_conduction_band_eV": null}, {"charges": "-1/-2", "above_valence_band_eV": null, "below_conduction_band_eV": null}]}, "ground_state": {"method": "r²SCAN", "program": "our DFT code", "energy_above_hull_meV_per_atom": 101, "magnetic_order": "none"}, "notes_on_the_results": {"notes": ["A carrier is widely spread in the hybrid. In so small a cell its exchange with itself and the size correction then make its level too deep, so that isn't settled. In our tests such acceptors came out 0.15 to 0.35 eV deeper than measured.", "As the Fermi level rises through the gap, the defect's charge goes from 0 to −1, then −2. (0/−1) isn't settled: at a charge of 0, a further hole may well be held like the one before it, but this method can't show by how much. (−1/−2) isn't settled, and came out 0.22 eV above the valence-band top and 1.40 eV below the conduction-band bottom. It isn't known whether the defect can turn positive.", "Counting from the valence-band top, the study from r²SCAN's energies, in the same gap, has (0/−1) shallow, about 0.038 eV from the valence-band top by a hydrogen-like model; (−1/−2) shallow, about 0.15 eV from the valence-band top by a hydrogen-like model.", "At a charge of −2, its 5 nearest O (at first 1.99 to 2.28 Å away) move about 0.15 Å outwards. At a charge of −1, with one unpaired electron, its 5 nearest O (at first 1.99 to 2.28 Å away) move about 0.15 Å outwards.", "At a charge of −1 a carrier has a wide orbital, which in so small a cell gains up to 0.09 eV too much by exchange with itself, so it may be bound that much less.", "These further numbers aren't settled. By HSE06's own states, at 0, −1 and −2, (0/−1) lies 0.01 eV inside the valence band. The energy of so spread a hole depends on the cell. At its one k-point, the perfect crystal's highest filled level lies 0.36 eV below the valence-band top, and the hole gains up to 0.09 eV by exchange with itself."], "on_the_method": {"known_error": "This sort of defect wasn't checked systematically, but donors' levels deeper than 0.1 eV were 0.3 eV from measured ones on average, and anion vacancies' 0.5 eV."}}, "run_times": {"this_property": ["Our DFT code, r²SCAN single point (24 atoms, 30 k-points): 14 s on 4 vCPUs (AMD EPYC).", "Our DFT code, HSE06 single point with band energies (24 atoms, 64 k-points, bands at 1 k-point): 2.7 min on 32 vCPUs (AMD EPYC).", "Our DFT code, r²SCAN single point with band energies (24 atoms, 64 k-points, bands at 4 k-points): 30 s on 4 vCPUs (AMD EPYC).", "Our DFT code, r²SCAN DFPT Γ-point phonons, permittivity and Born charges with their ground state (24 atoms, 48 k-points, 231-point k-mesh for the density and further k-points of its own for the field's response): 4.8 min on 16 vCPUs (AMD EPYC).", "pydefect, finite-size charge corrections, 23 runs: 2 to 4 s each on 4 vCPUs, summing to 62 s.", "Its runs, timed or not, include those on the perfect crystal, and the semilocal search for the defect's structures."]}}